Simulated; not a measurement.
{"formula": "La2CdSi2", "space_group": "P4/mbm", "property": "optical response and colour of a metal", "method": {"name": "r²SCAN", "program": "dft", "known_error": "In our tests on 21 metals, its reflectance near 633 nm missed the measured one by 4 percentage points in the median, but by 19 to 28 in copper, TiN and AuAl₂, and in an earlier test by 38 in VN."}, "notes": ["The spectrum is that of independent particles, without local fields or spin–orbit coupling. The free electrons' damping isn't calculated, but taken as 0.1 eV. The transitions between bands are smeared by 0.1 eV, and their lifetimes, which would smooth peaks and dips, are left out.", "A reflectance is a flat surface's at normal incidence, and the colour is that of its mirror reflection in daylight. They and ε are means over polarisations. The film is free-standing and has that mean ε, and the sunlight is AM1.5G. The sphere is far smaller than the wavelength, and a value for a range is a mean over photon energy.", "r²SCAN misplaces the f levels of La, so the transitions from or to them are unreliable.", "The lowest plasmon is taken as the first energy at which ε₁ rises through zero with an ε₂ under 2, or under 5 if that zero is sharp. The strongest peak of energy loss can lie far higher. Over 8 eV ε₁ often grazes zero, so the plasmon can be many eV wide, and another zero could have counted. Its energy hasn't been tested against measurement."], "values": {"unscreened_plasma_energy_of_free_electrons_eV": 2.48, "polarisation_of_plasmon_and_onset": "none, as they are those of the mean ε", "lowest_plasmon_eV": 12.96, "interband_onset_eV": null, "reflectance_percent": {"450 nm": 48, "550 nm": 54, "633 nm": 51, "650 nm": 51}, "permittivity_at_633_nm": {"ε1": 6.6, "ε2": 22}, "interband_ε2": {"0.5 eV": 18, "0.75 eV": 18, "1 eV": 19, "1.25 eV": 20, "1.5 eV": 23, "2 eV": 21, "3 eV": 14, "5 eV": 7.7}, "colour_CIELAB": {"L*": 78, "a*": -3, "b*": 4, "C*": 5}, "sunlight_absorbed_by_an_opaque_piece_percent": 49, "daylight_through_a_10_nm_film_percent": 21, "width_of_hyperbolic_range_eV": 0.0, "absorption_of_a_small_sphere_in_water_um2_per_um3": {"400 to 700 nm": 14, "700 to 1350 nm": 4.0}, "mean_interband_ε2_from_800_to_2500_nm": 20}, "structure": {"cell": {"a": 7.542, "c": 4.459}, "sites": [["La", "4g", 0.1807, 0.6807, 0], ["Cd", "2b", 0, 0, 0.5], ["Si", "4h", 0.3885, 0.8885, 0.5]], "relaxed_in": "r²SCAN", "starting_structure": "a calculated one from the Alexandria database"}, "ground_state": {"method": "r²SCAN", "program": "dft", "energy_above_hull_meV_per_atom": 0, "magnetic_order": "none"}, "notes_on_the_results": {"notes": ["The mean ε₁ first rises through zero at 0.50 eV, but with an ε₂ of 23 that is too damped to count as a plasmon. The lowest zero that is sharp, or has little loss, is the plasmon at 12.96 eV.", "Up to 8 eV, the mean ε₂ of the transitions between bands has a local peak of 25 at 1.7 eV. It is already over 1 at 0.3 eV, the lowest energy that is looked at, so no onset is given. A clear window, in which it stays under 1 just above the plasmon, is looked for only where the plasmon lies under 5 eV.", "At 633 nm, depending on the polarisation, it reflects 49% across c and 56% along c, a contrast of 8 points by the unrounded values.", "The absorption of a small sphere of it in water has no strong, clear peak between 0.5 and 5 eV, but rises to 62 μm² per μm³ by 5 eV. The sphere's plasmon needs ε₁ near −3.5 and a small ε₂.", "From 2.59 eV to 4.41 eV, ε₁ is negative for one polarisation and positive for another, and that is the widest of several such stretches. But to count as hyperbolic it has to be larger in size than ε₂ in both, and no such range is 0.05 eV wide. Within that stretch it comes nearest at 4.25 eV, where ε is −3.3 + 8.6i across c and 4.2 + 11i along c."]}, "run_times": {"this_property": ["r²SCAN single point with independent-particle optics (10 atoms, 224 k-points, 112-point k-mesh for the optics, 171 bands, k·p interpolation between the k-points): 59 s on 4 vCPUs (Intel Xeon)."]}}